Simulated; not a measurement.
{"formula": "Mg3NiO4", "space_group": "Pm-3m", "property": "band gap", "method": {"name": "HSE06, without phonons or spin–orbit coupling", "program": "dft", "known_error": "In our tests on 44 magnetic insulators of 3d metals, HSE06 missed the measured gap, mostly an edge of absorption, by 0.7 eV on average, and was usually too wide."}, "notes": ["Whether the gap is direct is judged in the zone of the magnetic cell, which is twice as large as the crystal's primitive cell and folds its bands.", "Excitations within a partly filled d shell can absorb light far below this gap.", "The remaining notes are on the crystal's structure and ground state.", "r²SCAN+U can choose the wrong magnetic order, or give one to a crystal that really has none."], "structure": {"cell": {"a": 4.201}, "sites": [["Mg", "3c", 0, 0.5, 0.5], ["Ni", "1a", 0, 0, 0], ["O", "1b", 0.5, 0.5, 0.5], ["O", "3d", 0.5, 0, 0]], "relaxed_in": "r²SCAN+U (U = 2.4 eV on Ni)", "starting_structure": "a calculated one from the Materials Project"}, "values": {"band_gap_eV": 5.08, "gap_type": "indirect", "least_direct_gap_eV": 5.48, "sizes_of_the_largest_moments_within_atomic_spheres_μB": {"Ni": 1.67}}, "ground_state": {"method": "r²SCAN+U", "program": "dft", "energy_above_hull_meV_per_atom": 0, "band_gap_eV": 3.9, "magnetic_order": "antiferromagnetic"}, "run_times": {"this_property": ["HSE06 single point with band energies (16 atoms, 4×4×4 k-mesh, bands at 1 k-point, spin-polarised): 40 s on 16 vCPUs (AMD EPYC)."]}}